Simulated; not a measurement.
{"formula": "La2BiH2I", "space_group": "P-3m1", "property": "relaxed structure and formation energy", "method": {"name": "r²SCAN", "program": "dft", "known_error": "On compounds other than oxides and halides in our tests, it missed measured formation enthalpies by 0.06 eV per atom and volumes by 1.6% on average. Its competing phases and elements may have used any of our builds. Put on one zero, their energies agreed within 0.13 meV per atom in nine of ten, but about one magnetic run in fifty ended in another state."}, "notes": ["A learned potential took the relaxation's first steps, and DFT finished it. No distortion of lower symmetry was looked for, except any that an order of spins or orbitals brings, so the crystal may be unstable against one.", "The values with spin–orbit coupling rest on a further run, with no atom moved. All the others leave it out.", "The hull is built from a list of measured and predicted phases of these elements, in the same method. Most of those were relaxed by a learned potential and then loosely by DFT, which in a few left the potential's cell as it was.", "Without spin–orbit coupling, which lowers free atoms of Tl, Pb, Bi and Po, the cohesive energy is too high.", "The formation energy leaves out zero-point energy, which matters with so much hydrogen.", "Our list of phases has no other structure of this formula, so none was compared.", "Without spin–orbit coupling, the gap in r²SCAN of a compound of Pb, Bi or Po can be far wider than the real one, as it is in PbTe and Bi₂Te₃.", "With spin–orbit coupling a gap in r²SCAN is usually too narrow, so it needn't be nearer the real one than the gap without."], "structure": {"cell": {"a": 4.289, "c": 9.192}, "sites": [["La", "2d", "1/3", "2/3", 0.2288], ["Bi", "1a", 0, 0, 0], ["H", "2d", "1/3", "2/3", 0.746], ["I", "1b", 0, 0, 0.5]], "relaxed_in": "r²SCAN", "before_relaxation": {"source": "a calculated one from the Alexandria database", "space_group": "P-3m1", "cell": {"a": 4.272, "c": 9.175}, "sites": [["La", "2d", "1/3", "2/3", 0.2308], ["Bi", "1a", 0, 0, 0], ["H", "2d", "1/3", "2/3", 0.7465], ["I", "1b", 0, 0, 0.5]]}}, "values": {"formation_energy_eV_per_atom": -1.122, "energy_above_hull_meV_per_atom": 53, "cohesive_energy_eV_per_atom": 3.8, "band_gap_eV": 1.28, "gap_is_direct": true, "least_direct_gap_eV": 1.28, "density_g_per_cm3": 6.98, "volume_Å3_per_atom": 24.41, "magnetic_order": "none", "formation_energy_with_spin_orbit_eV_per_atom": -1.113, "band_gap_with_spin_orbit_eV": 0.95, "least_direct_gap_with_spin_orbit_eV": 0.95, "dimensions_of_bonding": 3, "is_polar": false, "nearest_neighbours_Å": {"La–H": 2.49, "La–Bi": 3.25, "H–I": 3.35}, "neighbours": {"La": "3 H at 2.49 Å, 3 Bi at 3.25 Å and 3 I at 3.51 Å", "Bi": "6 La at 3.25 Å", "H": "3 La at 2.49 Å", "I": "6 H at 3.35 Å and 6 La at 3.51 Å"}, "lowest_mixture_of_other_formulas": [{"formula": "LaH2I", "space_group": "P-3m1", "share_of_atoms": 0.667, "formation_energy_eV_per_atom": -1.106, "structure_is_by_analogy": true}, {"formula": "LaBi", "space_group": "Fm-3m", "share_of_atoms": 0.333, "formation_energy_eV_per_atom": -1.312, "structure_is_from": "the Materials Project"}], "energy_above_that_mixture_meV_per_atom": 53}, "notes_on_the_results": {"notes": ["Through its 3 H and 3 I, La shares edges with 9 La, and corners with 3 La (La–I–La 180°). That count leaves out Bi.", "The formation energy is relative to double hcp La, rhombohedral Bi, H₂ molecules and solid I₂.", "No moments survive from a start with parallel spins.", "The band gap is direct, at Γ."]}, "run_times": {"relaxation_and_ground_state": ["The learned potential PET-MAD, first guess at the structure, which DFT may not use (6 atoms): 10 s on 4 vCPUs (Intel Xeon).", "r²SCAN single point, 3 runs (6 atoms): from 7 s (81 k-points, spin-polarised) to 10 s (300 k-points) on 4 vCPUs (Intel Xeon), summing to 24 s.", "r²SCAN relaxation (6 atoms, 81 k-points, 5 steps): 12 s on 4 vCPUs (Intel Xeon).", "r²SCAN single point with band energies, 3 runs (6 atoms, 81 k-points): from 6 s (bands at 12 k-points) to 10 s (bands at 68 k-points) on 4 vCPUs (Intel Xeon), summing to 23 s.", "r²SCAN+SOC single point with band energies (6 atoms, 75 k-points, bands at 8 k-points): 14 s on 4 vCPUs (Intel Xeon).", "r²SCAN+SOC single point with band energies (6 atoms, 75 k-points, with a search for the band edges over many further k-points): 10 s on 16 vCPUs (Intel Xeon).", "Together these used 8.2 vCPU-minutes."]}}